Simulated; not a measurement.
{"material": "amorphous SiO₂/largely crystalline HfO₂ with an oxide layer of 75% Yb and 25% In", "family": "dipole layers between amorphous silica and largely crystalline hafnia", "design": {"dopant": "Yb", "codopant": "In", "share": 25}, "added_cations_1e14_per_cm2": {"In": 1.81, "Yb": 5.44}, "method": "Learned potentials made this structure. NEP89 quenched the two films, and PET-MAD relaxed them, and then, with every mass set to 25 u, melted the middle of the stack at 5000 K, held it at 3200 K for 4.5 ps, cooled it to 1400 K in 9 ps and then to 100 K, and relaxed it. r²SCAN in VASP at 420 eV (PAW, Γ point, dipole correction) then relaxed it for up to 12 steps, towards 0.12 eV/Å. Atoms tagged 0 stayed where the potentials put them, and those tagged 2 moved as one body. A threshold shift is the vacuum step of a blank, which is the same stack with a layer of HfO₂, less this stack's. The learned potential is poor for open 4f shells, so it melted Lu in place of Yb, and only the DFT relaxation tells the two apart. There Yb is trivalent, with its 4f electrons held in the core, so their levels are left out of the gap. Our DFT code has no PAW file of Eu, Gd or Yb with 4f in the core, so VASP calculated these cells. The undoped ones are our DFT code's.", "check_against_measurements": "This method missed its check: for six elements, differences between mean shifts were 0.32 V off, where 0.25 was allowed and predicting no change gives 0.44. That supports a large change's direction, and not its size. The other quantities are unchecked. No measured shift was compared for In. No measured shift was compared for Yb.", "limits": "There is no silicon channel, gate metal or fixed charge, and the layer was put at the interface by hand. The potentials have no explicit long-range electrostatics. PET-MAD's energies favour large dipoles more than r²SCAN's do, so it probably exaggerates differences between layers. The slab's free faces can set its gap. The melt's height is fixed by an assumed volume for each oxide, which the added thickness mostly repeats.", "note": "This is one small glass. Its step scatters from glass to glass by 0.6 to 1.2 V, depending on the layer, so only the mean of many is a prediction. A state's shares are of its weight inside VASP's PAW spheres, and another division would give other shares.", "zero_of_the_shifts": "The blank only adds HfO₂ to HfO₂, which should shift nothing, yet its vacuum step lies 0.26 ± 0.05 V from that of the stack with no layer, for an unknown cause. So the zero of these shifts is unsure by about that much, and those from the blank were mostly more negative than the measured ones. This layer's mean shift is negative from the blank and positive from the stack with no layer, so the calculation doesn't show which way it moves a threshold.", "threshold_shift_of_all_cells_V": {"mean": -0.165, "standard_error": 0.072, "cells": 125, "mean_from_the_stack_with_no_layer": 0.103}, "r2SCAN": {"vacuum_step_hafnia_less_silica_eV": -1.846, "slab_gap_eV": 3.751, "highest_filled_state_shares": {"Si": 0.01, "O": 0.93, "Hf": 0.02, "Yb": 0.05, "In": 0.0}, "lowest_empty_state_shares": {"Si": 0.0, "O": 0.2, "Hf": 0.69, "Yb": 0.03, "In": 0.07}, "threshold_shift_V": -0.071, "largest_force_left_eV_per_angstrom": 0.108, "dopants": {"In": {"effective_coordination_number": 4.03, "oxygen_bond_angstrom": 2.095, "share_of_its_oxygens_on_Si": 0.25, "share_of_its_oxygens_on_Hf": 0.62}, "Yb": {"effective_coordination_number": 5.58, "oxygen_bond_angstrom": 2.219, "share_of_its_oxygens_on_Si": 0.46, "share_of_its_oxygens_on_Hf": 0.64}}, "Si_O_Si_bridges": 41, "oxygens_on_one_Si": 15, "O_O_bonds": 0}, "structure_from_the_learned_potentials": {"cell_angstrom": [10.5, 10.5, 29.0], "elements": "Si Si O O Si O Si O O O O O Si O O O Si O O O O Si O O Si O O O O O Si O O O O O O Si O O Si O O O Si O O O O O O Si O Si O O O Si O Si Si O Si Si Si Si Si O Si O Si O O O O Hf O Hf O O Hf O O Hf Hf Hf O Hf Hf O Hf O O O O O O O O Hf Hf O O O Hf Hf O Hf O O O O O Hf O O Hf Hf O O O Hf O O O O O Hf O O O Hf Hf O O O O Hf Hf Hf O O O O O O Yb O Yb Yb O O O O O Yb O Yb O Yb O O In In", "tags": "11101100101010010100111100111001100011101110011100100000011110100000011022212222111112112111122221212221221222112112221111211121112221221121212111111111111111111111", "positions_angstrom": [[2.078, 9.394, 12.301], [10.002, 5.593, 10.743], [9.724, 7.107, 10.164], [8.092, 8.083, 7.849], [0.265, 3.024, 9.186], [5.706, 8.657, 12.492], [3.524, 4.917, 7.874], [3.116, 3.634, 6.93], [2.624, 8.99, 10.812], [4.098, 6.416, 5.383], [1.898, 3.617, 13.098], [0.769, 2.7, 5.953], [0.495, 0.138, 18.567], [2.774, 8.664, 6.353], [2.64, 6.227, 7.515], [7.569, 1.412, 9.892], [5.498, 5.743, 6.015], [0.349, 4.576, 9.785], [1.29, 6.825, 5.427], [4.812, 10.078, 5.947], [1.042, 8.243, 12.772], [4.756, 3.58, 10.152], [0.164, 5.872, 12.198], [4.431, 0.295, 10.887], [6.309, 0.128, 6.141], [5.06, 5.32, 7.521], [4.986, 8.41, 9.867], [0.733, 6.097, 14.549], [3.579, 4.443, 9.409], [6.863, 2.955, 7.584], [2.055, 2.389, 6.91], [5.163, 2.261, 9.286], [8.97, 6.694, 17.192], [10.346, 6.828, 7.768], [1.585, 2.335, 8.468], [8.13, 5.674, 8.862], [10.245, 1.953, 13.269], [7.745, 0.31, 11.107], [7.072, 0.623, 12.559], [6.619, 6.899, 5.959], [0.03, 1.194, 11.842], [0.004, 2.169, 10.539], [6.802, 6.812, 10.871], [3.594, 10.123, 8.382], [2.75, 7.057, 6.122], [8.597, 4.861, 11.188], [6.164, 4.37, 10.231], [7.339, 9.352, 10.543], [6.418, 1.572, 5.382], [9.166, 7.465, 5.527], [9.316, 0.141, 11.585], [3.431, 10.082, 6.775], [10.021, 4.987, 6.016], [7.791, 7.989, 6.241], [2.642, 0.963, 6.412], [6.151, 4.342, 5.407], [6.517, 0.387, 7.726], [0.128, 7.089, 13.385], [1.364, 0.341, 12.061], [3.886, 9.62, 9.938], [3.49, 3.424, 13.119], [9.66, 3.036, 7.937], [7.333, 5.425, 10.286], [9.029, 7.041, 8.688], [10.364, 6.546, 6.157], [6.956, 3.012, 5.951], [6.589, 1.735, 8.611], [8.534, 3.008, 5.554], [9.867, 3.431, 6.362], [10.466, 3.353, 15.629], [6.161, 8.298, 11.011], [7.341, 9.453, 5.688], [5.999, 7.402, 23.612], [8.391, 9.151, 21.605], [3.191, 0.401, 23.56], [3.079, 2.082, 19.595], [5.67, 2.152, 21.801], [9.808, 0.398, 22.09], [5.998, 0.402, 23.613], [3.141, 9.152, 21.603], [5.574, 4.028, 18.4], [6.812, 3.131, 19.58], [4.192, 3.903, 20.008], [0.599, 3.686, 17.522], [0.188, 1.259, 15.305], [7.142, 9.151, 23.19], [1.789, 7.438, 19.343], [8.515, 2.29, 19.376], [4.557, 7.402, 22.086], [6.659, 8.758, 18.646], [2.989, 9.058, 19.458], [10.448, 9.884, 14.972], [8.366, 4.93, 14.671], [5.67, 5.651, 21.8], [3.141, 2.153, 21.603], [0.749, 0.398, 23.616], [3.141, 5.655, 21.603], [9.619, 3.942, 20.013], [8.439, 3.902, 23.564], [8.818, 5.623, 19.045], [1.894, 5.649, 23.19], [5.998, 3.903, 23.614], [0.419, 9.15, 21.803], [4.292, 7.427, 19.957], [7.144, 5.651, 23.191], [1.894, 2.149, 23.19], [4.852, 0.368, 16.149], [7.143, 2.15, 23.191], [0.749, 3.9, 23.618], [3.189, 3.901, 23.559], [6.042, 6.625, 16.303], [4.391, 0.254, 19.847], [8.39, 2.152, 21.606], [5.451, 7.205, 18.068], [9.885, 9.43, 18.116], [3.19, 7.402, 23.562], [9.806, 7.399, 22.091], [4.558, 3.902, 22.086], [2.163, 1.145, 15.757], [7.416, 0.642, 18.649], [9.16, 7.586, 13.821], [2.647, 5.563, 19.499], [0.418, 5.649, 21.804], [1.702, 9.645, 17.759], [2.371, 3.982, 16.576], [9.283, 7.432, 19.864], [0.418, 2.15, 21.806], [5.523, 0.153, 18.023], [1.816, 3.57, 19.238], [1.733, 0.475, 19.683], [0.75, 7.399, 23.615], [1.895, 9.148, 23.19], [9.806, 3.899, 22.091], [8.56, 1.32, 15.391], [8.44, 7.402, 23.565], [8.44, 0.4, 23.563], [4.246, 8.966, 17.812], [8.391, 9.293, 19.443], [4.558, 0.403, 22.088], [7.876, 6.856, 15.51], [5.669, 9.152, 21.8], [0.18, 1.526, 17.709], [8.39, 5.653, 21.606], [4.073, 5.598, 18.085], [2.363, 7.501, 16.201], [4.206, 3.452, 11.655], [8.446, 9.926, 14.155], [3.118, 9.581, 13.556], [3.952, 2.457, 15.852], [10.417, 4.149, 13.669], [4.096, 2.024, 13.748], [9.694, 0.486, 19.929], [5.996, 3.382, 16.554], [4.412, 2.104, 18.097], [6.783, 5.734, 18.808], [4.959, 0.163, 12.845], [8.847, 3.682, 17.754], [2.973, 9.638, 15.826], [4.01, 4.495, 14.294], [0.564, 7.634, 17.463], [7.458, 8.768, 15.454], [0.561, 5.558, 18.264], [2.698, 5.678, 15.353], [7.958, 3.256, 15.803]]}, "structure_after_r2SCAN": {"cell_angstrom": [10.5, 10.5, 29.0], "elements": "Si Si O O Si O Si O O O O O Si O O O Si O O O O Si O O Si O O O O O Si O O O O O O Si O O Si O O O Si O O O O O O Si O Si O O O Si O Si Si O Si Si Si Si Si O Si O Si O O O O Hf O Hf O O Hf O O Hf Hf Hf O Hf Hf O Hf O O O O O O O O Hf Hf O O O Hf Hf O Hf O O O O O Hf O O Hf Hf O O O Hf O O O O O Hf O O O Hf Hf O O O O Hf Hf Hf O O O O O O Yb O Yb Yb O O O O O Yb O Yb O Yb O O In In", "tags": "11101100101010010100111100111001100011101110011100100000011110100000011022212222111112112111122221212221221222112112221111211121112221221121212111111111111111111111", "positions_angstrom": [[2.058, 9.292, 12.1], [10.049, 5.576, 10.654], [9.723, 7.108, 10.159], [8.092, 8.083, 7.849], [0.27, 3.021, 9.15], [5.8, 8.568, 12.479], [3.524, 4.917, 7.874], [3.116, 3.634, 6.93], [2.6, 8.867, 10.63], [4.098, 6.416, 5.383], [1.826, 3.577, 12.812], [0.769, 2.7, 5.953], [0.42, -0.081, 18.166], [2.774, 8.664, 6.353], [2.64, 6.227, 7.515], [7.571, 1.393, 9.872], [5.498, 5.743, 6.015], [0.396, 4.575, 9.698], [1.29, 6.825, 5.427], [4.812, 10.078, 5.947], [1.008, 8.176, 12.615], [4.784, 3.552, 10.073], [0.261, 5.808, 12.081], [4.474, 0.143, 10.898], [6.309, 0.128, 6.141], [5.06, 5.32, 7.521], [5.002, 8.3, 9.832], [0.627, 6.036, 14.463], [3.595, 4.445, 9.401], [6.863, 2.955, 7.584], [2.055, 2.389, 6.91], [5.136, 2.207, 9.239], [8.861, 6.474, 16.791], [10.346, 6.828, 7.768], [1.585, 2.335, 8.468], [8.13, 5.674, 8.862], [10.236, 1.835, 13.092], [7.743, 0.23, 11.014], [7.102, 0.532, 12.479], [6.619, 6.899, 5.959], [0.027, 1.086, 11.678], [-0.039, 2.157, 10.472], [6.818, 6.718, 10.905], [3.594, 10.123, 8.382], [2.75, 7.057, 6.122], [8.668, 4.803, 11.141], [6.225, 4.281, 10.166], [7.332, 9.273, 10.454], [6.418, 1.572, 5.382], [9.166, 7.465, 5.527], [9.328, 0.025, 11.414], [3.431, 10.082, 6.775], [10.021, 4.987, 6.016], [7.791, 7.989, 6.241], [2.642, 0.963, 6.412], [6.151, 4.342, 5.407], [6.517, 0.387, 7.726], [0.121, 7.012, 13.238], [1.374, 0.251, 11.854], [3.918, 9.532, 9.884], [3.394, 3.293, 12.898], [9.66, 3.036, 7.937], [7.364, 5.359, 10.278], [9.029, 7.041, 8.688], [10.364, 6.546, 6.157], [6.956, 3.012, 5.951], [6.589, 1.735, 8.611], [8.534, 3.008, 5.554], [9.867, 3.431, 6.362], [10.443, 3.202, 15.331], [6.182, 8.212, 10.972], [7.341, 9.453, 5.688], [5.982, 7.168, 23.092], [8.374, 8.917, 21.085], [3.175, 0.167, 23.039], [3.047, 1.863, 19.102], [5.653, 1.918, 21.281], [9.791, 0.164, 21.57], [5.982, 0.168, 23.092], [3.125, 8.919, 21.082], [5.57, 3.86, 17.968], [6.832, 2.995, 19.135], [4.181, 3.678, 19.51], [0.505, 3.501, 17.238], [0.167, 1.116, 15.056], [7.126, 8.917, 22.669], [1.781, 7.211, 18.875], [8.472, 2.06, 18.888], [4.54, 7.168, 21.565], [6.584, 8.562, 18.196], [2.948, 8.844, 18.981], [10.487, 9.733, 14.713], [8.321, 4.766, 14.3], [5.653, 5.417, 21.28], [3.124, 1.919, 21.083], [0.733, 0.164, 23.095], [3.124, 5.421, 21.083], [9.635, 3.685, 19.506], [8.423, 3.669, 23.044], [8.745, 5.404, 18.607], [1.878, 5.415, 22.67], [5.982, 3.669, 23.094], [0.403, 8.916, 21.282], [4.27, 7.216, 19.462], [7.127, 5.417, 22.67], [1.878, 1.915, 22.67], [4.853, 0.178, 15.637], [7.127, 1.917, 22.67], [0.732, 3.666, 23.098], [3.173, 3.668, 23.038], [5.945, 6.436, 15.829], [4.358, 0.03, 19.373], [8.374, 1.919, 21.086], [5.393, 7.024, 17.596], [9.814, 9.22, 17.642], [3.174, 7.168, 23.041], [9.79, 7.165, 21.57], [4.541, 3.669, 21.566], [2.118, 0.99, 15.575], [7.367, 0.432, 18.228], [9.108, 7.478, 13.556], [2.618, 5.348, 19.015], [0.402, 5.416, 21.283], [1.616, 9.416, 17.378], [2.302, 3.796, 16.335], [9.248, 7.218, 19.389], [0.402, 1.916, 21.285], [5.505, -0.056, 17.534], [1.786, 3.376, 18.888], [1.703, 0.279, 19.242], [0.734, 7.165, 23.095], [1.879, 8.914, 22.669], [9.79, 3.665, 21.571], [8.555, 1.118, 15.158], [8.423, 7.168, 23.045], [8.423, 0.166, 23.043], [4.2, 8.808, 17.339], [8.332, 9.052, 18.946], [4.542, 0.169, 21.567], [7.795, 6.686, 15.127], [5.652, 8.918, 21.279], [0.065, 1.344, 17.366], [8.374, 5.42, 21.085], [4.052, 5.401, 17.611], [2.372, 7.357, 15.895], [4.268, 3.412, 11.564], [8.442, 9.74, 13.951], [3.114, 9.436, 13.331], [3.87, 2.318, 15.536], [10.328, 4.037, 13.411], [3.889, 1.84, 13.472], [9.664, 0.223, 19.465], [5.948, 3.2, 16.138], [4.435, 1.858, 17.665], [6.717, 5.57, 18.343], [4.996, 0.034, 12.881], [8.763, 3.516, 17.328], [2.903, 9.469, 15.501], [3.943, 4.262, 14.134], [0.481, 7.413, 17.001], [7.475, 8.617, 15.296], [0.462, 5.38, 17.863], [2.674, 5.505, 15.139], [7.899, 3.067, 15.396]]}, "run_times": ["melt and quench of 2 cells with the learned potential PET-MAD, 64 runs (164 atoms): 4,088 to 6,541 s each on 4 vCPUs (AMD EPYC).", "r²SCAN relaxation in VASP, 127 runs (164 atoms): 902 to 9,894 s each on 16 vCPUs (AMD EPYC, Intel Xeon).", "HSE06 single point in VASP, 4 runs (164 atoms): 1,234 to 2,274 s each on 16 vCPUs (AMD EPYC).", "r²SCAN relaxation in VASP, with no result as it passed its time limit: 24,004 s on 16 vCPUs (AMD EPYC)."]}